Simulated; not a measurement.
{"material": "amorphous Sb₄₁Se₅₉", "family": "selector and phase-change alloys", "design": {"base": "Se", "second": "Sb", "second_percent": 41, "third": null, "third_percent": 0, "fourth": null, "fourth_percent": 0}, "nominal_atomic_percent": {"Sb": 41.0, "Se": 59.0}, "method": "A learned potential (a NEP) cooled 6 melts of about 100 atoms (starting temperature 1200 K) at 0.7 to 2.1 K/ps, under 0.3 GPa, and another, PET-MAD, annealed them. r²SCAN+rVV10 then relaxed each glass's atoms and volume at 0 K. The melts were cooled under a load, which was chosen to bring six trial glasses near their measured densities. So fast a quench leaves more disorder than a real glass has, and the composition may really crystallise or unmix. VASP then calculated the cells in r²SCAN+rVV10 at one k-point, without spin. A cell counts as relaxed if no force is over 0.15 eV/Å. A learned potential proposes how the ions follow a strain or a field, and directions in which it slides are pinned. That can leave one cell's modulus a fifth too high. The moduli are Voigt's averages, an upper bound. Neighbours are counted within 0.4 Å of the sum of their covalent radii but not across four-membered rings, and their means are over the atoms. The mean bond length averages each kind of bond's median. The formation energy is from the elements' crystals and molecules, whose runs had their own cutoff and k-meshes, with no correction. The electrons' responses are plain r²SCAN's. The spectrum is of independent electrons on a finer mesh, with the empty bands raised by HSE06's shift. Tauc's line is fitted where α is 100,000 to 400,000 per cm. The index is at 1550 nm, from that spectrum alone. The index leaves out the defects' absorption, below the Tauc gap or under 0.25 eV in r²SCAN. A nearly gapless cell's index can be a fifth from the others'.", "check_against_measurements": {"summary": "Against measurements on chalcogenide films and glasses, this method's mean error, and its root-mean-square error in a change, were: density 3% low and 4% (32 cases, and 1 with no value); Young's modulus 14% low and 20% (32 cases); index 7% high and 11% (18 cases); dielectric constant κ 4% high and 24% (8 cases, and 2 with no value); Tauc gap 22% low and 29% (27 cases). Over amorphous materials of all sorts, they were 1% high and 2% for 50 bond lengths, and 1% high and 13% for 53 coordination numbers. Between like materials the Tauc gap did no better than predicting no change. There were too few cases to judge dielectric constant κ. No formation energy or thermal conductivity was compared.", "properties": {"density": {"bar": "met", "least_change_taken_as_resolved": "10%"}, "Young's modulus": {"bar": "missed, with an error in a change of 20%, against a bar of 13% and 44% for predicting no change", "least_change_taken_as_resolved": "22%"}, "refractive index": {"bar": "missed, with an error in a change of 11%, against a bar of 3.5% and 22% for predicting no change", "least_change_taken_as_resolved": "13%"}, "mean bond length": {"bar": "missed, with an error in a change of 2.7% among films, against a bar of 2% and 22% for predicting no change", "least_change_taken_as_resolved": "4%"}, "mean coordination number": {"bar": "missed, with an error in a change of 13% (15% among films), against a bar of 10% and 69% for predicting no change", "least_change_taken_as_resolved": "17%"}}, "failed": {"Tauc gap, between like materials": "an error in a change of 29%, against a bar of 9% and 24% for predicting no change"}}, "remarks": ["Tauc's line is fitted to the cells' mean r²SCAN spectrum of independent electrons, raised by that much, where α is 100,000 to 400,000 cm⁻¹."], "caution": "Some of these results are doubtful; see the notes after them.", "density_g_per_cm3": {"mean": 5.229, "standard_error": 0.042, "cells": 5}, "youngs_modulus_gpa": {"mean": 19.857, "standard_error": 1.327, "cells": 4}, "refractive_index": {"mean": 3.351, "standard_error": 0.096, "cells": 3}, "static_dielectric_constant": {"mean": 28.809, "standard_error": 1.614, "cells": 3}, "tauc_gap_ev": {"mean": 1.351, "standard_error": 0.057, "cells": 3}, "mean_coordination": {"mean": 2.51, "standard_error": 0.03, "cells": 5}, "mean_bond_length_angstrom": {"mean": 2.648, "standard_error": 0.006, "cells": 5}, "formation_energy_ev_per_atom": {"mean": -0.189, "standard_error": 0.003, "cells": 5}, "reuss_lower_bound_on_youngs_modulus_gpa": 16.934, "neighbours": {"Sb": {"Sb": {"number": 0.118, "median_distance_angstrom": 2.964}, "Se": {"number": 3.005, "median_distance_angstrom": 2.642}}, "Se": {"Sb": {"number": 2.085, "median_distance_angstrom": 2.642}}}, "spectrum": {"note": "Near and below the gap it includes the defect states that so fast a quench leaves.", "photon_energy_ev": [0.4, 0.9, 1.4, 1.9, 2.4, 2.9, 3.4, 3.9, 4.4], "epsilon_2": [0.0, 0.0, 0.537, 4.14, 9.689, 13.475, 15.028, 14.546, 12.646]}, "notes_on_the_results": {"remarks": ["1 of the 6 melts showed Bragg peaks at first, and ended amorphous only when cooled again, faster.", "1 of the 6 melts ended with crystallites or stacked layers, and is left out.", "Cell 6 gave no elastic constants. They came out unstable, which this method's noise can cause.", "HSE06's highest filled and lowest empty levels at Γ, which may be a defect's, lie 1.31, 1.52, 1.28 eV apart in the cells. It puts the six levels on each side of the gap 0.38 eV further apart, on average, than r²SCAN does.", "The cells' own indices are 3.537, 3.260, 3.249, and those cells' mean density is 5.225 g/cm³."]}, "run_times": ["melt and quench on a learned NEP in LAMMPS, and an anneal on PET-MAD-S 1.6, 6 runs (98 to 102 atoms): 839 to 1,061 s each on 4 vCPUs (AMD EPYC).", "r²SCAN+rVV10 relaxation in VASP, 5 runs (98 to 102 atoms): 662 to 2,339 s each on 16 vCPUs (AMD EPYC).", "r²SCAN response to a field in VASP, 3 runs (98 to 102 atoms): 896 to 1,610 s each on 16 vCPUs (AMD EPYC, Intel Xeon).", "r²SCAN+rVV10 force constants in VASP, 3 runs (98 to 102 atoms): 415 to 604 s each on 16 vCPUs (AMD EPYC).", "r²SCAN+rVV10 elastic constants in VASP, 4 runs (98 to 102 atoms): 655 to 1,092 s each on 16 vCPUs (AMD EPYC, Intel Xeon).", "HSE06 levels in VASP, 3 runs (98 to 102 atoms): 147 to 196 s each on 16 vCPUs (AMD EPYC, Intel Xeon).", "r²SCAN optical spectrum in VASP, 3 runs (98 to 102 atoms): 347 to 614 s each on 16 vCPUs (AMD EPYC, Intel Xeon).", "r²SCAN+rVV10 elastic constants in VASP, with no result: 1,544 s on 16 vCPUs (AMD EPYC)."]}